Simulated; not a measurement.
{"property": "core-level binding energies and their shifts (XPS)", "surface": "bare Ir(111)", "species": "What this step leaves on the surface.", "step": "Dissociative adsorption, on bare Ir(111): GeH₄ dissociates at its bond to H", "equation": "GeH₄ → GeH₃* + H*", "notation": "A star marks what is bound to the surface.", "molecules": ["GeH₄, germane"], "structure_from": "r²SCAN+rVV10 in our DFT code relaxed it, after a search with a learned potential. In that functional the step's energy is -1.72 eV, where a negative one is downhill. That doesn't show that the step occurs, and the product may have lower forms.", "series": ["Core levels after a step on several surfaces: GeH₄ dissociates at its bond to H, changing the surface", "Core levels after a step on bare Ir(111): MH₄ dissociates at its bond to H, changing the central atom M"], "slab": "The slab was cut from the bulk crystal, with 4 atomic layers. The lowest 2 are held at the bulk's places. Here its cell has 64 Ir, Ge and 4 H in all, on 1.02 nm², which makes 0.98 of the added species per nm².", "definition": "A binding energy is the energy that takes one electron out of that atom's core shell, with the other electrons relaxed and the nuclei held, as in the main line of an X-ray photoelectron spectrum (XPS). It counts from the Fermi level. For a shift from a gas, the clean face's work function is added. A shift is this line less the other, so that a positive one is a higher binding energy. Its initial-state part is the change in the depth of the shell's Kohn–Sham level without a hole, and its final-state part is the rest, which is negative where the hole is better screened. Satellites, multiplets and vibrations are left out.", "method": "Plane-wave PAW DFT in VASP 6.6.1, in r²SCAN, RPBE and PBEsol, all on that one structure, with a cutoff of 450 eV, real-space projectors, Gaussian smearing of 0.15 eV, a shifted 3×3 mesh, and the Coulomb kernel cut off across the vacuum. The PAW files are Ir, Ge_d and H. Each energy is the difference of two self-consistent total energies, with and without the hole (ΔSCF). The hole is spherical and has no spin, and the rest of the core is frozen. The runs have no spin. The electron goes to the Fermi level. Our own classical correction, for a charge and its mirror image with the calculated dipole, takes out the repulsion of the hole's periodic images. Ge's 3d shell is in the valence, so a hole in its 3p shell stands in for one in 3d. Charges are Bader's, from critic2, and count the hole's own. They're only a rough guide to a shift, since a hole makes its atom's basin swell, and the border between two atoms of one element moves easily. So a species' gain of Bader electrons overstates what the hole draws from the slab, most of all where its atom is bonded to the surface. A bond here is a distance within about 0.4 Å of the sum of two covalent radii.", "scale": "The calculation gives only differences, so each functional is made to match one measured line of each element, which no shift depends on: Ge 3d5/2 at 36.85 eV in GeH4 gas (our estimate from the unresolved doublet's 36.9 eV in Perry and Jolly, 1973, on a later calibration); Ir 4f7/2 at 60.8 eV from the Fermi level in iridium (as given by the X-Ray Data Booklet).", "known_errors": "Our lab check was on faces of metals, clean and with atoms or small molecules. r²SCAN missed 19 measured shifts of the substrate's own top atoms by 0.07 eV on average, or 20% of their mean size (RPBE by 0.06 eV and PBEsol by 0.06 eV), and by 0.1 at most, and had the right sign in 15 of the 15 of 0.2 eV or more. It missed 34 binding energies by 0.20 eV on average, or 0.05% (RPBE by 0.26 eV and PBEsol by 0.27 eV), and by 0.7 at most. In a change of those from one species or surface to another it missed by 0.29 eV, or 23% of the changes' mean size. That met our own marks. It had no case like this one, with such a species on this sort of substrate, so these values' errors may be larger. On the molecules by which we chose the PAW files, r²SCAN's shifts differed on average from those of all-electron PySCF, whose whole core relaxes, by 0.04 eV for Ge (1%; 5 molecules; 0.10 eV in the final-state part alone). No all-electron calculation has tested the frozen core of Ir. In tests on Al, Cu or Ru, a line moved by 0.02 eV on average and 0.07 at most with the holes twice as far apart, at the same coverage (6 holes, in PBEsol); by 0.01 eV on average and 0.02 at most with a finer k-mesh (6 holes, in PBEsol); by 0.04 eV on average and 0.14 at most with a cutoff of 600 eV and exact projectors (6 holes, in r²SCAN). At the top of a tall species the holes' distance moved one by 0.11 eV. No thicker slab of a metal was tested. No shift of a surface species from a free molecule was checked against measurements, and such a one also has the error of the face's vacuum level. The lines are for this coverage, and include the field of the species in the other cells. In three PBEsol tests outside metals, a quarter of the coverage moved a line by 0.14 to 0.37 eV, or 14 to 27% of the species' change to the vacuum level. A line also depends on its structure: bonds 0.02 Å shorter moved one molecule's Hf 4f by 0.22 eV.", "doubts_on_the_structure": ["Each line's atom is described by its bonds in the structure that was used."], "substrate": {"about": "Its own lines are of a hole in a supercell of 64 atoms of the bulk crystal, at the slab's calculated lattice. The scales' crystals have lattices of their own, so even a pure metal's line can differ a little from the one that sets its scale.", "binding_energy_eV": {"Ir 4f7/2": {"r²SCAN": 60.81, "RPBE": 60.81, "PBEsol": 60.81}}, "clean_face's_work_function_eV": {"r²SCAN": 5.56, "RPBE": 5.35, "PBEsol": 5.64}, "work_function_with_the_species_in_r²SCAN_eV": 5.5}, "lines": [{"line": "Ge 3d5/2", "atom": "Ge1", "which_is": "Ge in GeH3, bonded to 3 H, and to Ir of the surface", "atoms_like_it_with_itself": 1, "bond_lengths_ang": {"H": [1.53, 1.53, 1.54], "surface Ir": [2.47]}, "height_over_the_clean_face's_outermost_heavy_atom_ang": 2.5, "binding_energy_eV": {"r²SCAN": 28.6, "RPBE": 28.74, "PBEsol": 28.67}, "shifts": [{"from": "free GeH4's Ge bonded to 4 H", "eV": {"r²SCAN": -2.69, "RPBE": -2.76, "PBEsol": -2.54}, "initial-state_part_in_r²SCAN_eV": 0.39, "final-state_part_in_r²SCAN_eV": -3.08}], "in_r²SCAN": {"bader_charge_without_and_with_the_hole_e": [1.1, 0.98], "species'_gain_of_bader_electrons_with_the_hole": 0.76, "correction_for_the_hole's_images_already_included_eV": -0.04}}, {"line": "Ir 4f7/2", "atom": "Ir2", "which_is": "surface Ir bonded to 9 Ir, and to Ge of the species", "atoms_like_it_with_itself": 1, "bond_lengths_ang": {"Ir": "2.71 to 2.74", "species Ge": [2.47]}, "height_over_the_clean_face's_outermost_heavy_atom_ang": 0.1, "binding_energy_eV": {"r²SCAN": 60.41, "RPBE": 60.41, "PBEsol": 60.41}, "shifts": [{"from": "the substrate's own line", "eV": {"r²SCAN": -0.4, "RPBE": -0.4, "PBEsol": -0.4}, "initial-state_part_in_r²SCAN_eV": -0.54, "final-state_part_in_r²SCAN_eV": 0.14}], "in_r²SCAN": {"bader_charge_without_and_with_the_hole_e": [-0.24, -0.4], "correction_for_the_hole's_images_already_included_eV": 0.0}}, {"line": "Ir 4f7/2", "atom": "Ir3", "which_is": "surface Ir bonded to H and 9 Ir", "atoms_like_it_with_itself": 1, "bond_lengths_ang": {"H": [1.59], "Ir": "2.71 to 2.74"}, "height_over_the_clean_face's_outermost_heavy_atom_ang": 0.1, "binding_energy_eV": {"r²SCAN": 60.55, "RPBE": 60.55, "PBEsol": 60.53}, "shifts": [{"from": "the substrate's own line", "eV": {"r²SCAN": -0.26, "RPBE": -0.26, "PBEsol": -0.28}, "initial-state_part_in_r²SCAN_eV": -0.42, "final-state_part_in_r²SCAN_eV": 0.16}], "in_r²SCAN": {"bader_charge_without_and_with_the_hole_e": [-0.03, -0.21], "correction_for_the_hole's_images_already_included_eV": 0.0}}], "agreement_of_the_functionals": {"shifts_whose_sign_they_agree_on": 3, "shifts_whose_sign_they_disagree_on": 0, "their_mean_span": "0.08 eV, or 7% of the shifts' mean size"}, "clean_face's_top_atoms'_binding_energies_in_r²SCAN_eV": ["Ir bonded to 9 Ir, 0.0 Å deep: 60.34", "Ir bonded to 12 Ir, 2.2 Å deep: 60.96"], "structure": {"about": "In Å, with z along the outward normal. The atoms with lines are numbered, and the rest of the species and the slab's nearest atoms follow.", "cell_ang": [[10.844, 0.0, 0.0], [-5.422, 9.391, 0.0], [0.0, 0.0, 20.0]], "atoms": ["Ge1 0.00 0.00 0.00", "Ir2 0.13 -0.20 -2.46", "Ir3 1.49 -2.57 -2.44", "H -0.75 -1.20 0.59", "H 1.41 0.05 0.60", "H -0.74 1.28 0.42", "H 1.52 -2.63 -0.86", "Ir -1.23 2.15 -2.52", "Ir 2.85 -4.91 -2.53", "Ir 0.14 -1.77 -4.68", "Ir -1.22 0.57 -4.69", "Ir 1.48 0.57 -4.69", "Ir 1.50 2.15 -2.53", "Ir 4.21 -2.56 -2.53", "Ir 0.12 -4.92 -2.53", "Ir -2.60 -0.21 -2.53", "Ir 1.48 -4.11 -4.69", "Ir 2.83 -1.77 -4.69", "Ir 2.86 -0.20 -2.53", "Ir -1.24 -2.57 -2.52"]}, "run_times": ["the ground state of a slab in VASP, in PBEsol and then RPBE and then r²SCAN (69 atoms): 2,268 s on 16 vCPUs (AMD EPYC).", "a core hole of a slab in VASP, in PBEsol and then RPBE and then r²SCAN, 3 runs (69 atoms): 1,573 to 2,316 s each on 16 vCPUs (AMD EPYC, Intel Xeon)."]}